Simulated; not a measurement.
{"property": "binding energies and charge levels of a defect pair", "host": "α-quartz SiO₂", "formula": "SiO2", "space_group": "P3_221", "defect": "Al on a site of Si next to S on a site of O", "symbol": "Al_Si–S_O", "method": "The defects' values and the gaps are calculated by DFT, and not measured. The main ones are the hybrid HSE06's, with PBE0's and r²SCAN's beside them where those were obtained. The program is the DFT code, a plane-wave PAW code, at 420 eV, with one mean-value k-point in each supercell. In every functional the cell is held at r²SCAN's lattice, and the host's sites and the distances between them are r²SCAN's. At each charge r²SCAN relaxed many starts in the small cell (sites, bonds made or broken, spins and random moves), and the best of those in the main cell. HSE06 then relaxed the best few at the charges that might be stable, with further starts where a carrier might settle on one atom. PBE0, whose gap is wider, relaxed HSE06's lowest states again. Charged cells have Kumagai and Oba's correction (Phys. Rev. B 89, 195205), by our own code, with the static permittivity. Band edges are the perfect crystal's in the same functional, a hybrid's from a coarse mesh plus r²SCAN's change to a fine one, and they aren't shifted to the measured gap. As a check of the size, r²SCAN's lowest structures were relaxed again in the large cell. There is no spin–orbit coupling, dispersion term or vibrational energy. Each run's spin is collinear and fixed. Open shells with no net spin were tried only on dangling bonds in a covalent crystal, or where some moments had turned over by themselves. Holes on separate anions were mostly tried only with parallel spins, so their net spin is undecided.", "known_error": "Against 60 measured levels of pairs, most of them in Si and none a deep one in an oxide, this method's HSE06 missed by 0.09 eV on average and by at most 0.42, so close levels or spins may be in the wrong order, and 14 of the 60 came out metastable or at or beyond a band's edge. Against 18 measured binding energies HSE06 missed by 0.21 eV on average and by at most 0.74, nearly always binding too strongly. Other functionals' values weren't checked against measurements. Levels in wide-gap oxides and nitrides are probably less sure, since they move with the share of exact exchange. The large cell moved about 95% of r²SCAN's levels and bindings by 0.09 eV or less, though it tends to move a layered host's further. Searching 61 defects again, with three times the random moves, found a lower state in HSE06 for 5 of them, by 0.2 to 0.5 eV, and at 7 of 183 stable charges.", "definitions": "The two parts are nearest neighbours of their kinds of site, and an interstitial lies beside its partner or on an atom beside it. A binding energy is the separate parts' energy less the pair's, so it's positive where they attract. At a fixed charge the parts share it in the cheapest way that their counted states allow, which may leave a hole (h⁺) or an electron (e⁻) to the crystal. At a given Fermi level each has its own stable charge, and electrons come and go at that level. A neutral defect is the lowest of its neutral state and its charged ones with their carriers given to the crystal, at the band's edge or self-trapped. Each charge has the lowest sites, shape and spin that were found for it, so a level may join states on unlike sites. Levels are thermodynamic. Stable charges, structures and unlabelled values are HSE06's. A level at or just beyond an edge is of a localised state, and may lie inside the real gap, above all where HSE06's is too narrow. Another functional's values are for the same charges, from its own valence band, and may lie outside its own gap. They're left out where no such state was obtained in it, or its lowest isn't counted. A state isn't counted if a carrier has over 30% of its weight spread on the far half of the atoms, so shallow, hydrogen-like levels are missing, and such a donor or acceptor shows as charged across the gap. Nor is one in which the host breaks down at an extreme charge, by joining its anions with more holes than the parts bring or by further atoms leaving their sites, though most that have a milder charge's shape do count, as do most pairs with v_O at +2. Such states weren't searched in full. A state's energy is its cell's less the perfect cell's, with its electrons exchanged at the valence band's top and no reservoir for its atoms. Its nearest atoms are in Å from its middle. An atom's moment is the spin in its share of the cell, which can be a neighbour's dangling bond's. A small v is a vacancy.", "notes_with_values_in_HSE06_unless_they_name_another_method": ["Some of these results are doubtful; see the notes after them."], "band_gap_eV": {"HSE06": 7.78, "PBE0": 8.55, "r2SCAN": 6.6}, "binding_energies": {"at_fixed_charge": [{"reaction": "Al_Si(+1) + S_O(+2) → Al_Si–S_O(+3)", "doubt": "Undecided, since in HSE06 it would move by -0.7 eV with the rearranged states that aren't counted.", "binding_eV": {"HSE06": 4.02, "PBE0": 4.04, "r2SCAN": 2.9, "r2SCAN_in_the_large_cell": 3.17}}, {"reaction": "Al_Si(+1) + S_O(+1) → Al_Si–S_O(+2)", "binding_eV": {"HSE06": 3.6, "PBE0": 3.63, "r2SCAN": 2.57, "r2SCAN_in_the_large_cell": 2.53}}, {"reaction": "Al_Si(0) + S_O(+1) → Al_Si–S_O(+1)", "binding_eV": {"HSE06": 2.17, "PBE0": 2.18, "r2SCAN": 1.56, "r2SCAN_in_the_large_cell": 1.58}}, {"reaction": "Al_Si(-1) + S_O(+1) → Al_Si–S_O(0)", "binding_eV": {"HSE06": 1.69, "PBE0": 1.69, "r2SCAN": 1.64, "r2SCAN_in_the_large_cell": 1.65}}, {"reaction": "Al_Si(-1) + S_O(0) → Al_Si–S_O(-1)", "binding_eV": {"HSE06": 0.23, "PBE0": 0.23, "r2SCAN": 0.22, "r2SCAN_in_the_large_cell": 0.22}}], "by_fermi_level_in_HSE06": [{"fermi_level": "the valence band's top", "reaction": "Al_Si(+1) + S_O(+2) → Al_Si–S_O(+3)", "doubt": "Undecided, since in HSE06 it would move by -0.8 eV with the rearranged states that aren't counted.", "binding_eV": {"HSE06": 4.02}}, {"fermi_level": "mid-gap", "reaction": "Al_Si(-1) + S_O(0) → Al_Si–S_O(-1)", "binding_eV": {"HSE06": 0.23}}, {"fermi_level": "the conduction band's bottom", "reaction": "Al_Si(-1) + S_O(0) → Al_Si–S_O(-1)", "binding_eV": {"HSE06": 0.23}}], "between_neutral_defects_in_HSE06": {"binding_eV": {"HSE06": 1.92}, "with_their_carriers_in_the_crystal": []}}, "stable_charges_in_HSE06": [3, 2, 1, 0, -1], "charge_transition_levels": [{"transition": "(+3/+2)", "above_valence_band_eV": {"HSE06": 0.46, "PBE0": 0.86, "r2SCAN": -0.62, "r2SCAN_in_the_large_cell": -0.55}, "below_conduction_band_in_HSE06_eV": 7.32}, {"transition": "(+2/+1)", "above_valence_band_eV": {"HSE06": 1.61, "PBE0": 2.0, "r2SCAN": 0.82, "r2SCAN_in_the_large_cell": 0.79}, "below_conduction_band_in_HSE06_eV": 6.17}, {"transition": "(+1/0)", "above_valence_band_eV": {"HSE06": 1.8, "PBE0": 2.2, "r2SCAN": 0.77, "r2SCAN_in_the_large_cell": 0.78}, "below_conduction_band_in_HSE06_eV": 5.98}, {"transition": "(0/-1)", "above_valence_band_eV": {"HSE06": 3.01, "PBE0": 3.41, "r2SCAN": 2.2, "r2SCAN_in_the_large_cell": 2.21}, "below_conduction_band_in_HSE06_eV": 4.77}], "parts_alone": {"Al_Si": {"stable_charges_in_HSE06": [1, 0, -1], "charge_transition_levels": [{"transition": "(+1/0)", "above_valence_band_eV": {"HSE06": 0.18, "PBE0": 0.56, "r2SCAN": -0.19, "r2SCAN_in_the_large_cell": -0.17}, "below_conduction_band_in_HSE06_eV": 7.6}, {"transition": "(0/-1)", "above_valence_band_eV": {"HSE06": 1.32, "PBE0": 1.71, "r2SCAN": 0.85, "r2SCAN_in_the_large_cell": 0.85}, "below_conduction_band_in_HSE06_eV": 6.46}]}, "S_O": {"stable_charges_in_HSE06": [2, 1, 0], "charge_transition_levels": [{"transition": "(+2/+1)", "above_valence_band_eV": {"HSE06": 0.05, "PBE0": 0.44, "r2SCAN": -0.95, "r2SCAN_in_the_large_cell": -1.18}, "below_conduction_band_in_HSE06_eV": 7.74}, {"transition": "(+1/0)", "above_valence_band_eV": {"HSE06": 1.55, "PBE0": 1.94, "r2SCAN": 0.78, "r2SCAN_in_the_large_cell": 0.77}, "below_conduction_band_in_HSE06_eV": 6.23}], "levels_at_or_just_beyond_an_edge_in_HSE06": [{"transition": "(0/-1)", "above_valence_band_eV": {"HSE06": 8.1, "PBE0": 8.5, "r2SCAN": 7.15, "r2SCAN_in_the_large_cell": 7.15}, "below_conduction_band_in_HSE06_eV": -0.31, "below_conduction_band_in_PBE0_eV": 0.05}]}}, "states": [{"method": "HSE06", "charge": 4, "stable_for_fermi_levels_eV": null, "net_spin_μB": 1, "structure": "One Al lies between the sites, with 4 O at 1.66 to 1.92 Å and 1 Si at 2.60 Å. One S lies 0.90 Å from a 4-fold site of Si, with 2 O at 1.50 to 1.63 Å. A 2-fold site of O is empty, 3.65 Å from the Al and 1.32 Å from the S. Those two atoms are 2.89 Å apart. Its largest moments, in μB, are 0.67 on S and 0.15 on O.", "energy_eV": {"HSE06": -237.248}, "of_which_Kumagai_Oba_correction_eV": 5.62}, {"method": "HSE06", "charge": 3, "stable_for_fermi_levels_eV": [0.0, 0.46], "net_spin_μB": 0, "structure": "One Al lies between the sites, with 4 O at 1.65 to 1.88 Å. One S lies between the sites, with 2 O at 1.59 to 1.75 Å. A 2-fold site of O is empty, 3.46 Å from the Al and 1.29 Å from the S. A 4-fold site of Si is empty, 1.95 Å from the Al and 1.15 Å from the S. The two empty sites are 1.62 Å apart. Those two atoms are 2.92 Å apart.", "energy_eV": {"HSE06": -237.593}, "of_which_Kumagai_Oba_correction_eV": 3.198, "nearest_atoms": ["Al 0.57 1.70 1.01", "S -0.80 -0.54 -0.30", "O -0.48 1.18 -0.42", "O -1.00 -0.57 1.28", "O 1.67 0.48 1.13", "O 1.18 3.44 1.00", "O -0.46 2.48 2.37", "Si 1.43 -2.54 -1.70"], "next_state_found": {"method": "HSE06", "higher_by_eV": {"HSE06": 0.1}, "net_spin_μB": 0, "structure": "One S lies between the sites, with 2 O at 1.57 to 1.74 Å. One Al lies between the sites, with 4 O at 1.65 to 1.88 Å. A 4-fold site of Si is empty, 1.22 Å from the S and 1.94 Å from the Al. A 2-fold site of O is empty, 1.22 Å from the S and 3.45 Å from the Al. The two empty sites are 1.62 Å apart. Those two atoms are 3.03 Å apart."}}, {"method": "HSE06", "charge": 2, "stable_for_fermi_levels_eV": [0.46, 1.61], "net_spin_μB": 1, "structure": "One Al lies between the sites, with 4 O at 1.66 to 1.93 Å and 1 Si at 2.62 Å. One S lies 0.97 Å from a 2-fold site of O, with 1 O at 1.58 Å and 1 Si at 2.35 Å. A 4-fold site of Si is empty, 2.05 Å from the Al and 1.58 Å from the S. Those two atoms are 3.57 Å apart. Its largest moments, in μB, are 0.72 on S and 0.17 on O.", "energy_eV": {"HSE06": -237.13}, "of_which_Kumagai_Oba_correction_eV": 1.468, "nearest_atoms": ["Al 0.61 1.61 0.72", "S -0.72 -1.36 -0.75", "O -0.89 -1.28 0.82", "O 1.62 0.30 0.93", "O -0.50 1.44 -0.52", "O 1.32 3.35 0.90", "O -0.35 2.35 2.21"], "next_state_found": {"method": "HSE06", "higher_by_eV": {"HSE06": 0.1}, "net_spin_μB": 1, "structure": "One Al lies between the sites, with 4 O at 1.67 to 1.92 Å and 1 Si at 2.61 Å. One S lies between the sites, with 1 O at 1.57 Å and 1 Si at 2.35 Å. A 4-fold site of Si is empty, 2.08 Å from the Al and 1.60 Å from the S. A 2-fold site of O is empty, 2.86 Å from the Al and 1.09 Å from the S. The two empty sites are 1.62 Å apart. Those two atoms are 3.39 Å apart. Its largest moments, in μB, are 0.69 on S and 0.18 on O."}}, {"method": "HSE06", "charge": 1, "stable_for_fermi_levels_eV": [1.61, 1.8], "net_spin_μB": 0, "structure": "One S lies 0.75 Å from a 2-fold site of O, with 1 O at 1.77 Å and 1 Si at 2.19 Å. One Al lies between the sites, with 4 O at 1.68 to 1.96 Å. A 4-fold site of Si is empty, 1.60 Å from the S and 1.36 Å from the Al. Those two atoms are 2.89 Å apart.", "energy_eV": {"HSE06": -235.522}, "of_which_Kumagai_Oba_correction_eV": 0.418, "nearest_atoms": ["S -0.59 -0.84 1.08", "Al 0.70 0.65 -1.04", "O 0.78 0.25 0.80", "O -0.46 1.86 -0.95", "O 0.24 -0.83 -1.69", "O 2.24 0.92 -2.22", "Si -2.49 0.01 1.73", "O 3.35 -0.11 0.73"], "next_state_found": {"method": "HSE06", "higher_by_eV": {"HSE06": 0.1}, "net_spin_μB": 0, "structure": "One S lies between the sites, with 1 O at 1.80 Å and 1 Si at 2.24 Å. One Al lies between the sites, with 4 O at 1.66 to 1.95 Å. A 2-fold site of O is empty, 1.01 Å from the S and 2.99 Å from the Al. A 4-fold site of Si is empty, 1.65 Å from the S and 1.40 Å from the Al. The two empty sites are 1.62 Å apart. Those two atoms are 2.95 Å apart."}}, {"method": "HSE06", "charge": 0, "stable_for_fermi_levels_eV": [1.8, 3.01], "net_spin_μB": 1, "structure": "One S lies 0.58 Å from a 2-fold site of O, with 1 Si at 2.12 Å and 1 Al at 2.33 Å. One Al lies 0.49 Å from a 4-fold site of Si, with 3 O at 1.69 to 1.71 Å and 1 S at 2.33 Å. Those two atoms are 2.33 Å apart. Its largest moments, in μB, are 0.83 on S.", "energy_eV": {"HSE06": -233.718}, "of_which_Kumagai_Oba_correction_eV": 0, "nearest_atoms": ["S -0.27 -0.84 -0.76", "Al 0.27 0.84 0.76", "O 1.91 0.81 1.17", "O -0.33 2.11 -0.17", "O -0.75 0.07 1.90", "Si 1.36 -2.05 -1.37"]}, {"method": "HSE06", "charge": -1, "stable_for_fermi_levels_eV": [3.01, 7.78], "net_spin_μB": 0, "structure": "One Al lies on a 4-fold site of Si, with 3 O at 1.71 to 1.73 Å and 1 S at 2.21 Å. One S lies 0.63 Å from a 2-fold site of O, with 1 Si at 2.03 Å and 1 Al at 2.21 Å. Those two atoms are 2.21 Å apart.", "energy_eV": {"HSE06": -230.706}, "of_which_Kumagai_Oba_correction_eV": 0.294, "nearest_atoms": ["Al 0.52 0.60 -0.76", "S -0.52 -0.60 0.76", "O -0.26 2.07 -1.20", "O 2.08 0.81 -0.05", "O 0.56 -0.46 -2.12", "Si -2.31 0.22 1.25"], "next_state_found": {"method": "HSE06", "higher_by_eV": {"HSE06": 0.02}, "net_spin_μB": 0, "structure": "One S lies 0.60 Å from a 2-fold site of O, with 1 Si at 2.02 Å and 1 Al at 2.21 Å. One Al lies 0.31 Å from a 4-fold site of Si, with 3 O at 1.71 to 1.73 Å and 1 S at 2.21 Å. Those two atoms are 2.21 Å apart."}}], "search": {"charges_tried": [-3, -2, -1, 0, 1, 2, 3, 4, 5], "r2SCAN_relaxations_in_the_small_cell": 520, "r2SCAN_relaxations_in_the_main_cell": 63, "HSE06_relaxations": 38}, "host_crystal": {"lattice": "relaxed in r²SCAN", "primitive_cell_Å": ["4.9208 0.0000 0.0000", "-2.4604 4.2615 0.0000", "0.0000 0.0000 5.4165"], "atoms_Å": ["Si 2.3079 0.0000 3.6110", "Si -1.1539 1.9987 1.8055", "Si 1.3064 2.2628 0.0000", "O -1.0889 3.1153 2.9720", "O 0.3069 1.7608 1.1665", "O 0.7820 3.6469 4.7775", "O 3.2424 0.6146 2.4444", "O 1.3715 1.1462 4.2499", "O 2.7673 2.5007 0.6389"], "static_permittivity_in_r2SCAN_xx_yy_zz": [4.4, 4.4, 4.6], "supercells": {"small": {"atoms": 72, "nearest_image_Å": 10.1}, "main": {"atoms": 144, "nearest_image_Å": 13, "matrix": [[-2, 1, 0], [-2, -3, 0], [2, 1, 2]], "k_point": [0.23, -0.23, -0.25]}, "large": {"atoms": 288, "nearest_image_Å": 16.9}}}, "notes_on_the_results": {"notes_with_values_in_HSE06_unless_they_name_another_method": ["Al_Si–S_O(+3) has a charge correction of 3.2 eV, so its energy is less sure.", "Al_Si–S_O(+3) fits a point charge poorly, so its correction may be off by 0.2 eV, by a rough estimate.", "S_O(+2) moves, in r²SCAN, by +0.23 eV in the large cell, so its energy isn't converged with the size.", "As the cell gives it, S_O would also take the charge -2 within 0.3 eV of the conduction band. That isn't counted, as those electrons may be the host's own, and so may those of any level as near to that band.", "S_O(-2) has a state in which atoms of the host have left their sites to take the further electrons, which isn't counted. It would lie under the more positive charges for a Fermi level above 7.66 eV.", "S_O(+2) has a state in which atoms of the host have joined or left their sites, which isn't counted, whether the host or a guest holds the further holes. It would lie under the less positive charges for a Fermi level below 0.45 eV. The state that is given lies 0.40 eV above it.", "S_O(+3) has a state in which atoms of the host have joined or left their sites, which isn't counted, whether the host or a guest holds the further holes. It would lie under the less positive charges for a Fermi level below 0.45 eV.", "S_O(+4) has a state in which atoms of the host have joined or left their sites, which isn't counted, whether the host or a guest holds the further holes. It would lie under the less positive charges for a Fermi level below 0.17 eV."]}, "run_times": ["search of many r²SCAN relaxations, four at a time, in the small cell, 11 runs (72 atoms): 538 to 1,435 s each on 16 vCPUs (AMD EPYC, Intel Xeon).", "r²SCAN relaxation, in the main cell, 67 runs: 29 to 196 s each on 8 vCPUs (AMD EPYC, Intel Xeon).", "HSE06 band edges, in the primitive cell (9 atoms): 14 s on 32 vCPUs (AMD EPYC).", "r²SCAN band edges, in the primitive cell, 2 runs (9 atoms): 5 to 16 s each on 32 vCPUs (AMD EPYC).", "HSE06 relaxation, in the main cell, 39 runs: 5 to 18 s each on one H100.", "r²SCAN relaxation, in the large cell: 27 s on 32 vCPUs (AMD EPYC).", "r²SCAN relaxation, in the large cell, 5 runs: 5 to 11 s each on one H100.", "PBE0 relaxation, in the main cell, 6 runs: 5 to 8 s each on one H100.", "PBE0 band edges, in the primitive cell (9 atoms): 12 s on 32 vCPUs (AMD EPYC)."]}